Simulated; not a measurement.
{"formula": "Mn2Ni5Ga", "space_group": "I4/mmm", "property": "relaxed structure and formation energy", "method": {"name": "r²SCAN", "program": "dft", "known_error": "On magnetic metals in our tests, it missed measured formation enthalpies by 0.08 eV per atom and volumes by 2% on average. Its competing phases and elements may have used any of our builds. Put on one zero, their energies agreed within 0.13 meV per atom in nine of ten, but about one magnetic run in fifty ended in another state."}, "notes": ["A learned potential took the relaxation's first steps, and DFT finished it. No distortion of lower symmetry was looked for, except any that an order of spins or orbitals brings, so the crystal may be unstable against one.", "The hull is built from a list of measured and predicted phases of these elements, in the same method. Most of those were relaxed by a learned potential and then loosely by DFT, which in a few left the potential's cell as it was.", "In our tests the cohesive energies of 22 transition metals missed by 0.4 eV per atom on average, and a compound carries its elements' errors in proportion.", "The states at the Fermi level are averaged over about 0.1 eV.", "A label such as Ni1 counts that element's sites, in the structure's order.", "The formation energy is relative to antiferromagnetic δ-Mn (lower in r²SCAN than its usual form), ferromagnetic fcc Ni and α-Ga.", "Our list of phases has no other structure of this formula, so none was compared.", "r²SCAN can give a metal moments that are too large, or that the real one lacks, and can choose the wrong order."], "structure": {"cell": {"a": 3.657, "c": 13.715}, "sites": [["Mn", "4e", 0, 0, 0.251], ["Ni", "2a", 0, 0, 0], ["Ni", "8g", 0, 0.5, 0.1219], ["Ga", "2b", 0, 0, 0.5]], "relaxed_in": "r²SCAN", "before_relaxation": {"source": "a calculated one from the Alexandria database", "space_group": "I4/mmm", "cell": {"a": 3.75, "c": 13.539}, "sites": [["Mn", "4e", 0, 0, 0.2509], ["Ni", "2a", 0, 0, 0], ["Ni", "8g", 0, 0.5, 0.1241], ["Ga", "2b", 0, 0, 0.5]]}}, "values": {"formation_energy_eV_per_atom": -0.262, "energy_above_hull_meV_per_atom": 35, "cohesive_energy_eV_per_atom": 4.33, "band_gap_eV": 0.0, "states_at_fermi_level_per_eV_per_atom": 0.55, "unenhanced_sommerfeld_coefficient_mJ_per_K2_per_mol_of_atoms": 1.3, "density_g_per_cm3": 8.57, "volume_Å3_per_atom": 11.46, "magnetic_order": "antiferromagnetic", "kind_of_order_is_decided_in_this_method": true, "net_moment_μB_per_formula_unit": 0.0, "dimensions_of_bonding": 3, "is_polar": false, "nearest_neighbours_Å": {"Ni–Ga": 2.48, "Ni–Ni": 2.48, "Mn–Ni": 2.53}, "neighbours": {"Mn": "8 Ni (4 at 2.53 and 4 at 2.55 Å) and 4 Mn at 2.59 Å [cuboctahedron]", "Ni1": "8 Ni at 2.48 Å and 4 Ga at 2.59 Å [cuboctahedron]", "Ni2": "6 Ni (2 at 2.48 and 4 at 2.59 Å), 2 Ga at 2.48 Å and 4 Mn (2 at 2.53 and 2 at 2.55 Å) [cuboctahedron]", "Ga": "12 Ni (8 at 2.48 and 4 at 2.59 Å) [cuboctahedron]"}, "shortest_distances_of_other_pairs_Å": {"Mn–Ga": 3.42, "Ga–Ga": 3.66}, "lowest_mixture_of_other_formulas": [{"formula": "MnNi3", "space_group": "Pm-3m", "share_of_atoms": 0.5, "formation_energy_eV_per_atom": -0.203, "structure_is_from": "the Materials Project"}, {"formula": "Ni2MnGa", "space_group": "I4/mmm", "share_of_atoms": 0.5, "formation_energy_eV_per_atom": -0.391, "structure_is_from": "the Materials Project"}], "energy_above_that_mixture_meV_per_atom": 35}, "run_times": {"relaxation_and_ground_state": ["The learned potential PET-OMat, first guess at the structure, which DFT may not use (8 atoms): 8 s on 4 vCPUs (AMD EPYC).", "r²SCAN single point, 8 runs (spin-polarised): from 14 s (8 atoms, 512 k-points, light settings) to 73 s (16 atoms, 256 k-points, light settings) on 4 vCPUs (Intel Xeon), summing to 5.8 min.", "r²SCAN single point, 6 runs (spin-polarised): from 12 s (16 atoms, 256 k-points, light settings) to 31 s (16 atoms, 288 k-points, light settings) on 16 vCPUs, summing to 1.9 min.", "r²SCAN relaxation, 3 runs (spin-polarised): from 13 s (8 atoms, 400 k-points, 8 steps) to 24 s (16 atoms, 200 k-points, 6 steps) on 16 vCPUs (AMD EPYC), summing to 51 s.", "r²SCAN single point with band energies (16 atoms, 484 k-points, bands at 141 k-points, spin-polarised): 32 s on 16 vCPUs (Intel Xeon).", "Together these used 76 vCPU-minutes."]}}